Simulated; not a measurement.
{"formula": "Cs3BAs2", "space_group": "C2/c", "property": "Seebeck coefficient against doping and temperature", "of": {"carriers": "electrons"}, "method": {"name": "Boltzmann equation at a constant relaxation time, on HSE06's bands with spin–orbit coupling, as our own script fitted them to its levels and r²SCAN's", "program": "The DFT code and BoltzTraP2 26.3.1", "known_error": "In our only tests with gaps over 1 eV in r²SCAN, on three oxides and TiCoSb, whose gaps reach 2.2 eV, it fell short of all 14 measured coefficients, typically by a third. Our checks add no k-points between the lines that a note describes, so a value can occasionally be off by several times what they show, above all where many bands cross near an edge, as in a supercell."}, "notes": ["Each mass is that of one parabolic band with as many electrons and the same conductivity or Seebeck coefficient.", "The values without an axis are for grains of all orientations side by side. In so low a symmetry the axes are the conductivity's principal ones, which are found anew at each doping and temperature.", "While one sign of carrier conducts, the coefficient depends on how the relaxation time changes with energy, and not on its length. The second set of values has scattering in proportion to the density of states, which in doped crystals missed measurements by more, nearly always falling short, and sometimes had the wrong sign.", "The highest power factor is sought among the dopings of 10¹⁷ to 10²¹ per cm³ that give the coefficient the carriers' own sign, and leave the Fermi level within 0.5 eV of the gap.", "Doping only moves the Fermi level in the static crystal's bands, which is crude at 10²¹ per cm³. Phonon drag and polarons are left out, and whether the crystal can be so doped or so heated isn't calculated.", "The remaining notes are on the crystal's structure and ground state.", "The gap in r²SCAN+rVV10 is typically 20 to 30% too narrow, by our tests."], "structure": {"cell": {"a": 9.971, "b": 9.782, "c": 10.051, "beta": 110.31}, "sites": [["Cs", "4e", 0, 0.1546, 0.25], ["Cs", "8f", 0.2035, 0.4476, 0.9826], ["B", "4e", 0, 0.787, 0.25], ["As", "8f", 0.122, 0.2152, 0.645]], "relaxed_in": "r²SCAN+rVV10", "starting_structure": "a calculated one from the Materials Project"}, "values": {"net_doping_per_cm3": [1e+18, 1e+19, 1e+20, 1e+21], "seebeck_coefficient_microvolt_per_K": {"300 K": [-506, -314, -144, -45], "600 K": [-614, -416, -227, -77], "900 K": [-669, -471, -277, -103]}, "seebeck_coefficient_with_scattering_by_density_of_states_microvolt_per_K": {"300 K": [-400, -215, -89, -4], "600 K": [-527, -332, -155, -20], "900 K": [-592, -394, -204, -43]}, "seebeck_coefficient_by_axis_microvolt_per_K": {"best conducting": {"300 K": [-520, -326, -151, -51], "600 K": [-625, -427, -237, -84], "900 K": [-680, -482, -287, -110]}, "second": {"300 K": [-505, -312, -143, -42], "600 K": [-610, -413, -224, -71], "900 K": [-665, -467, -272, -98]}, "third": {"300 K": [-486, -295, -134, -30], "600 K": [-595, -398, -210, -63], "900 K": [-652, -454, -260, -93]}}, "conductivity_over_relaxation_time_1e18_per_ohm_m_s": {"300 K": [0.051, 0.5, 4.7, 36], "600 K": [0.044, 0.44, 4.2, 32], "900 K": [0.037, 0.37, 3.6, 28]}, "conductivity_over_relaxation_time_by_axis_1e18_per_ohm_m_s": {"best conducting": {"300 K": [0.063, 0.63, 6.3, 55], "600 K": [0.06, 0.6, 5.9, 50], "900 K": [0.054, 0.53, 5.2, 43]}, "second": {"300 K": [0.051, 0.51, 4.8, 34], "600 K": [0.044, 0.44, 4.2, 31], "900 K": [0.037, 0.37, 3.5, 26]}, "third": {"300 K": [0.038, 0.36, 3.1, 18], "600 K": [0.028, 0.28, 2.6, 16], "900 K": [0.022, 0.22, 2.1, 14]}}, "fermi_level_above_the_conduction_band_bottom_eV": {"300 K": [-0.07, -0.01, 0.07, 0.26], "600 K": [-0.22, -0.1, 0.03, 0.24], "900 K": [-0.4, -0.22, -0.04, 0.21]}, "conductivity_mass_in_electron_masses": {"300 K": [0.56, 0.56, 0.6, 0.79], "600 K": [0.64, 0.64, 0.67, 0.88], "900 K": [0.75, 0.76, 0.78, 1.0]}, "seebeck_mass_in_electron_masses": {"300 K": [1.1, 1.1, 1.2, 1.5], "600 K": [1.3, 1.3, 1.3, 1.3], "900 K": [1.3, 1.3, 1.3, 1.2]}, "highest_power_factor_over_relaxation_time_1e10_W_per_m_K2_s": {"300 K": 9.9, "600 K": 26, "900 K": 37}, "doping_at_that_power_factor_per_cm3": {"300 K": 1e+20, "600 K": 3e+20, "900 K": 4e+20}, "seebeck_coefficient_at_that_power_factor_microvolt_per_K": {"300 K": -128, "600 K": -145, "900 K": -169}, "gap_of_these_bands_eV": 2.26}, "ground_state": {"method": "r²SCAN+rVV10", "program": "dft", "energy_above_hull_meV_per_atom": 0, "magnetic_order": "none"}, "notes_on_the_results": {"notes": ["The bands are r²SCAN's, corrected by a fit to HSE06's own levels at 34 k-points. Near the edges the fit misses a point that is left out of it by about 5 meV, on average.", "The bands have a gap of 2.26 eV, against a gap of 1.96 eV in r²SCAN with spin–orbit coupling.", "Within 0.3 eV of their bottom, the conduction bands have minima at Γ (one valley) and at a point near k = (0.65, 0.02, −0.38) (2 valleys, 0.03 eV higher). Here k is in the reciprocal axes of the conventional cell. Valleys with a barrier of under 15 meV between them count as one. Where two bands cross, the interpolation can make the crossing look like a valley.", "The sums count the calculated bands' states within 1.2 eV of the band edges, with BoltzTraP2's limit on the Fermi function's argument (fd._FD_XMAX) set to 60. For the second set, our script finds the mean squared velocity at each energy in bins of 0.005 meV, on up to eight randomly shifted k-meshes.", "BoltzTraP2 interpolated the bands from 1,497 k-points that symmetry leaves distinct, and misses further points near the edges by about 1 meV. The crystal's lattice planes lie up to 9.4 Å apart, so each k-point near a band edge was put on a line of 16 across the zone, at right angles to those planes. As a check, the sums were repeated with lines of half as many, and with a Fourier series that is smoother from one line to the next, each time with other random shifts. That changes the given tables of Seebeck coefficients and conductivities by 2% or less, with a coefficient's size taken as at least 86 μV/K and at most 500."]}, "run_times": {"this_property": ["r²SCAN single point, 2 runs (12 atoms): 9 s (24 k-points) and 23 s (96 k-points) on 4 vCPUs (AMD EPYC).", "r²SCAN single point with band energies, 2 runs (12 atoms, 24 k-points): 9 s (bands at 35 k-points) and 12 s (bands at 79 k-points) on 16 vCPUs (AMD EPYC).", "r²SCAN single point with band energies (12 atoms, 24 k-points, bands at 30 k-points): 18 s on 4 vCPUs (AMD EPYC).", "r²SCAN+SOC single point with band energies, 6 runs (12 atoms, 24 k-points): from 21 s (bands at 4 k-points) to 2.4 min (bands at 108 k-points) on 16 vCPUs (Intel Xeon), summing to 7.1 min.", "Gaussian-process model of a hybrid's correction to the bands, 3 runs: 1 s each on 4 vCPUs (AMD EPYC), summing to 3 s.", "HSE06+SOC single point with band energies, 2 runs (12 atoms, 9 k-points, light settings): 4.6 min (bands at 12 k-points) and 4.8 min (bands at 18 k-points) on 16 vCPUs (Intel Xeon).", "r²SCAN+SOC single point with band energies, 11 runs (12 atoms, 24 k-points): from 74 s (bands at 113 k-points) to 12 min (bands at 114 k-points) on 16 vCPUs (Intel Xeon), summing to 52 min.", "BoltzTraP2, band interpolation and Boltzmann transport, 3 runs (12 atoms, 10 bands): from 9 s (754 irreducible k-points) to 21 s (1,497 irreducible k-points) on 4 vCPUs (Intel Xeon), summing to 46 s.", "BoltzTraP2, band interpolation and search for valleys (12 atoms, 10 bands, 252 irreducible k-points): 3 s on 4 vCPUs (Intel Xeon).", "Together these used 19 vCPU-hours."]}}